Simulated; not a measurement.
{"formula": "LaYPd4", "space_group": "F-43m", "property": "Bader charges", "method": {"name": "r²SCAN, with Bader's analysis of the density", "program": "our DFT code", "known_error": "In our tests on over 100 crystals, our DFT code's and VASP's mean charges of an element differed by 0.01 e in the median, and by about 0.3 e at most, in perchlorates, where our DFT code's match a calculation with all the electrons."}, "notes": ["A Bader charge is not an oxidation state: in a salt it's usually smaller, and in an alloy it also counts how the atoms share the space.", "Our own script averages the atoms' charges, and gives any maximum of the density on a bond between two like atoms of a non-metal or metalloid to those atoms.", "Electrons between the atoms, as in an electride, count as an atom's unless the density has a maximum there."], "values": {"mean_charges_e": {"La": 1.36, "Y": 1.65, "Pd": -0.75}, "mean_basin_volumes_Å3": {"La": 21.0, "Y": 16.0, "Pd": 19.8}}, "structure": {"cell": {"a": 7.746}, "sites": [["La", "4a", 0, 0, 0], ["Y", "4c", 0.25, 0.25, 0.25], ["Pd", "16e", 0.6245, 0.6245, 0.6245]], "relaxed_in": "r²SCAN", "starting_structure": "a calculated one from the Alexandria database"}, "ground_state": {"method": "r²SCAN", "program": "our DFT code", "energy_above_hull_meV_per_atom": 96, "magnetic_order": "none"}, "notes_on_the_results": {"notes": ["The remaining notes are on the crystal's structure and ground state.", "Another structure of this formula, one from Alexandria in space group Cmcm, lies 64 meV per atom below the crystal."]}, "run_times": {"this_property": ["Our DFT code, r²SCAN single point with Bader charges (6 atoms, 9×9×9 k-mesh): 8 s on 4 vCPUs (AMD EPYC)."]}}